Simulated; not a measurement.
{"formula": "LaCuNb2O7Cl", "space_group": "Pbam", "property": "effective masses", "method": {"name": "r²SCAN without spin–orbit coupling or phonons, as the bare bands' conductivity masses, averaged over each edge's carriers at 300 K", "program": "The DFT code and BoltzTraP2 26.3.1", "known_error": "We have no test on magnets or on bands as narrow as its holes', whose masses depend strongly on the functional, and whose real carriers often hop as small polarons."}, "notes": ["A carrier's mass is the harmonic mean over directions.", "The distance to the next band is the least at one k-point, among the states within 0.1 eV of the edge.", "The moments are held in their order, which a real crystal may have lost at 300 K. Another order, even of nearly the same energy, can halve or double a heavy mass.", "Values are capped at 50 mₑ. A heavier mass is only rough, and the interpolation's noise can make it far too light.", "The remaining notes are on the crystal's structure and ground state.", "r²SCAN can choose the wrong magnetic order, or give one to a crystal that really has none."], "caution": "Some of these results are doubtful; see the notes after them.", "structure": {"cell": {"a": 7.764, "b": 7.778, "c": 11.745}, "sites": [["La", "4g", 0, 0.2399, 0], ["Cu", "4h", 0.2312, 0.4942, 0.5], ["Nb", "8i", 0.248, 0.5001, 0.1925], ["O", "4e", 0, 0, 0.1793], ["O", "4f", 0, 0.5, 0.138], ["O", "4g", 0.2107, 1, 0], ["O", "8i", 0.2219, 0.4997, 0.3426], ["O", "8i", 0.2499, 0.75, 0.1547], ["Cl", "4h", 0.0749, 0.2317, 0.5]], "relaxed_in": "r²SCAN", "starting_structure": "a calculated one from the Open Quantum Materials Database"}, "values": {"electron_mass_mₑ": 2.3, "electron_masses_by_direction_mₑ": {"along b": 0.95, "along a": 4.2, "along c": "over 50"}, "electron_density_of_states_mass_mₑ": 2.6, "effective_density_of_conduction_states_at_300_K_per_cm3": 1e+20, "distance_to_the_next_conduction_band_of_its_spin_eV": 0.14, "hole_mass_mₑ": 6.7, "hole_masses_by_direction_mₑ": {"along b": 2.9, "along a": 16, "along c": 27}, "hole_density_of_states_mass_mₑ": 5.7, "effective_density_of_valence_states_at_300_K_per_cm3": 3.4e+20, "distance_to_the_next_valence_band_of_its_spin_eV": 0.0}, "ground_state": {"method": "r²SCAN", "program": "dft", "energy_above_hull_meV_per_atom": 30, "magnetic_order": "antiferromagnetic"}, "notes_on_the_results": {"notes": ["Electrons: 0.95 mₑ along b, 4.25 along a and over 5000 along c, with a harmonic mean of 2.34. Their density-of-states mass, with all bands and valleys, is 2.58 mₑ. At the edge's own wavevector, the next band of its spin lies 0.41 eV higher. Among the states within 0.1 eV of the edge, that vertical distance falls to about 0.14 eV.", "The gap of these bands, 1.08 eV, is well under HSE06's, 2.86, but HSE06 can overstate the gaps of such compounds, so either may be the nearer.", "The magnetic cell is twice as large as the crystal's primitive cell. That folds the bands, so the next band can be the same one, brought from another wavevector.", "The remaining notes are on the crystal's structure and ground state.", "Without a U, the gap in r²SCAN of a compound with moments on an open d shell can be several times too narrow."]}, "run_times": {"this_property": ["r²SCAN single point with band energies, 12 runs (96 atoms, 32 k-points, spin-polarised): from 84 s (bands at 2 k-points) to 8.8 min (bands at 108 k-points) on 16 vCPUs (AMD EPYC), summing to 68 min.", "BoltzTraP2, band interpolation and Boltzmann transport (96 atoms, 16 bands, 319 irreducible k-points): 3 s on 4 vCPUs (Intel Xeon).", "Together these used 18 vCPU-hours."]}}